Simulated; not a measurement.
{"material": "amorphous Sn₇₁Si₂₉ oxide", "nominal_atomic_percent": {"O": 66.67, "Si": 9.67, "Sn": 23.67}, "how_its_cells_were_made": "The learned potential PET-MAD-S 1.6 cooled 6 melts of about 102 atoms (starting temperature 3600 to 3800 K) at 80 to 84 K/ps, with its pressure corrected to DFT's, to 45% of their starting temperature, and then to 300 K in a few ps. VASP, in r²SCAN+rVV10 without spin, then relaxed each glass's atoms and volume at 0 K. Springs kept the hot anions from pairing. So fast a quench leaves more disorder than a real glass has, and the composition may really crystallise or unmix.", "cell": "Number 4 of 6. One cell's values scatter about the glass's.", "atoms_in_the_cell": {"O": 68, "Si": 10, "Sn": 24}, "structure": {"method": "A learned potential's quench, last relaxed in r²SCAN+rVV10 by our DFT code.", "cubic_cell_side_angstrom": 11.013, "positions_angstrom": {"O": [[7.11, 9.08, 9.94], [10.07, 10.02, 2.46], [6.13, 0.86, 9.97], [10.29, 0.86, 0.54], [8.42, 6.8, 9.34], [7.58, 10.39, 6.75], [3.64, 5.52, 9.15], [10.27, 1.1, 5.34], [10.46, 6.9, 5.65], [10.99, 1.76, 2.98], [8.34, 2.55, 4.17], [10.56, 5.62, 8.28], [8.77, 2.01, 7.4], [3.1, 4.79, 1.04], [5.3, 3.02, 8.16], [7.78, 8.06, 3.49], [8.53, 1.97, 10.0], [3.42, 9.39, 3.72], [5.12, 0.82, 3.6], [0.68, 8.85, 3.98], [2.22, 1.09, 7.71], [3.43, 9.26, 6.44], [10.85, 2.54, 8.83], [3.38, 2.43, 10.3], [4.03, 2.5, 5.86], [7.28, 4.79, 7.15], [10.69, 4.38, 2.67], [6.02, 3.45, 3.59], [1.8, 9.67, 8.61], [7.66, 0.1, 3.97], [1.74, 9.08, 0.18], [6.57, 2.21, 5.96], [7.27, 7.07, 0.66], [3.61, 4.7, 4.03], [5.66, 8.91, 5.01], [9.99, 5.51, 0.56], [2.04, 0.69, 4.73], [3.73, 7.16, 4.87], [10.29, 8.59, 0.25], [5.81, 4.48, 10.22], [5.5, 2.55, 1.3], [9.97, 0.02, 8.82], [5.81, 6.83, 9.42], [1.9, 7.18, 7.45], [1.16, 6.11, 10.27], [6.09, 5.86, 4.48], [6.42, 9.57, 1.68], [7.83, 0.83, 1.4], [0.51, 9.23, 6.4], [4.57, 5.24, 6.49], [2.06, 3.67, 7.83], [1.08, 6.82, 2.1], [9.42, 9.33, 4.98], [3.98, 10.41, 1.04], [8.84, 3.15, 1.26], [8.21, 5.23, 2.7], [4.01, 7.8, 0.47], [5.29, 5.59, 1.79], [1.52, 0.61, 10.5], [0.91, 3.58, 5.33], [9.13, 4.55, 5.4], [0.91, 3.29, 0.26], [10.83, 8.35, 8.77], [1.48, 10.71, 2.26], [7.77, 7.3, 6.69], [5.06, 0.52, 7.4], [2.85, 2.09, 2.3], [4.14, 9.7, 9.71]], "Si": [[4.08, 8.74, 5.04], [5.2, 2.02, 6.85], [4.46, 5.74, 4.96], [7.17, 7.48, 10.11], [10.72, 8.4, 5.25], [3.35, 9.22, 0.1], [9.33, 4.61, 1.76], [9.54, 1.6, 8.74], [1.07, 8.52, 7.72], [8.92, 1.71, 0.52]], "Sn": [[5.54, 5.11, 8.2], [0.59, 8.68, 1.9], [5.29, 2.56, 10.26], [9.14, 5.94, 6.89], [1.09, 1.57, 1.3], [4.48, 5.95, 10.96], [7.51, 8.84, 5.57], [0.17, 10.12, 10.03], [1.1, 5.14, 1.09], [7.15, 4.08, 5.16], [3.41, 0.19, 3.02], [10.26, 6.84, 10.02], [10.31, 3.14, 4.33], [8.13, 9.83, 2.52], [1.73, 5.51, 8.39], [0.25, 10.99, 4.0], [2.12, 2.27, 6.06], [3.49, 10.51, 7.91], [1.7, 2.3, 9.34], [6.8, 6.59, 2.55], [5.89, 10.25, 10.94], [4.27, 3.75, 2.43], [8.28, 0.93, 5.83], [6.71, 1.7, 2.92]]}}, "density": {"method": "The volume that VASP's r²SCAN+rVV10 gave after the learned potential's quench.", "known_error": "It was 4% from the measured density (root mean square) in 45 oxide glasses and dense films.", "g_per_cm3": 5.24}, "thermal_conductivity": {"method": "Calculated by the harmonic theory of Allen and Feldman, in r²SCAN+rVV10 without spin, by our plane-wave PAW DFT code. That relaxed the cell's atoms again at its volume, to 0.003 eV/Å, and found its force constants by perturbation theory, at 500 eV and Γ. They were interpolated to 4×4×4 wavevectors, with the long-ranged forces of the Born charges. A mode's diffusivity sums its couplings to the others by the heat flux, and we gave that sum's delta function a Gaussian's standard deviation of 1.2 meV, which is four spacings of the lower half of the modes. The modes have Bose–Einstein statistics, and the structure is frozen at every temperature. Anharmonicity, the long free paths of sound waves, any electrons' heat and a film's interfaces are left out.", "known_error": "It usually reads low, and it failed its check on films. For about 55 bulk oxide glasses at room temperature, it gave a median 0.8 of the measured value, and 0.65 to 1.1 for eight in ten. About a quarter of those were measured as diffusivities, which we multiplied by our own heat capacities. For 19 oxide and nitride films the median was 0.8 too, but that range was 0.5 to 1.6, and it predicted the changes between one laboratory's films no better than assuming none. In–Zn and In–Ga–Zn oxides read 0.45 to 0.75, and no oxide of Hf or Zr could be checked. Other temperatures are nearly unchecked, and the cold values can be much lower still, as Si₃N₄'s was at 100 K.", "at_300_k_w_per_m_k": 0.676, "along_x_y_and_z_at_300_k_w_per_m_k": [0.635, 0.677, 0.717], "by_temperature_w_per_m_k": {"100 K": 0.391, "150 K": 0.509, "200 K": 0.586, "250 K": 0.639, "300 K": 0.676, "400 K": 0.723, "500 K": 0.75, "600 K": 0.767}}, "dielectric_response": {"method": "Perturbation theory in r²SCAN+rVV10 by our DFT code, on a shifted 2×2×2 mesh, with the ions' part from the harmonic modes at Γ. One soft mode can dominate that part in a cell.", "known_error": "These weren't themselves checked against measurements. In 356 oxide cells both constants were a median 2% above those of a method in VASP, whose static constant erred by about 25% against measured oxides. That one was 1.6 to 1.8 times too high for five of nine films with much La or Zr, and only 0.4 to 0.6 of the four highest measured constants, those of Nb₂O₅, SrTa₂O₆, LaLuO₃ and a bismuth borate.", "electronic_dielectric_constant": 3.58, "static_dielectric_constant": 11.4, "mean_born_charges_e": {"O": -1.91, "Si": 3.39, "Sn": 4.01}}, "run_times": ["r²SCAN+rVV10 relaxation, perturbation theory with a field and Allen–Feldman sums in our DFT code (102 atoms): 545 s on 16 vCPUs (AMD EPYC)."]}